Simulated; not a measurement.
{"formula": "Zr3Co2In2", "space_group": "Cmmm", "property": "Bader charges", "method": {"name": "r²SCAN, with Bader's analysis of the density", "program": "our DFT code", "known_error": "In our tests on over 100 crystals, our DFT code's and VASP's mean charges of an element differed by 0.01 e in the median, and by about 0.3 e at most, in perchlorates, where our DFT code's match a calculation with all the electrons."}, "notes": ["Sites are numbered by element in the order of the structure's list, and are given only where an element's atoms differ by 0.05 e or more.", "A Bader charge is not an oxidation state: in a salt it's usually smaller, and in an alloy it also counts how the atoms share the space.", "Our own script averages the atoms' charges, and gives any maximum of the density on a bond between two like atoms of a non-metal or metalloid to those atoms.", "Electrons between the atoms, as in an electride, count as an atom's unless the density has a maximum there.", "The remaining notes are on the crystal's structure and ground state.", "r²SCAN puts the magnetic metals Cr, Fe and Co too low in energy beside many of their compounds, so one that has been made can seem unstable, most of all where that element is among its competing phases.", "r²SCAN can give a metal moments that are too large, or that the real one lacks, and can choose the wrong order."], "values": {"mean_charges_e": {"Zr": 1.26, "Co": -1.08, "In": -0.8}, "charges_of_unlike_sites_e": {"Zr1": 0.92, "Zr2": 1.42}, "mean_basin_volumes_Å3": {"Zr": 16.4, "Co": 16.1, "In": 25.8}}, "structure": {"cell": {"a": 3.449, "b": 21.664, "c": 3.561}, "sites": [["Zr", "2a", 0, 0, 0], ["Zr", "4i", 0, 0.176, 0], ["Co", "4j", 0, 0.285, 0.5], ["In", "4j", 0, 0.4133, 0.5]], "relaxed_in": "r²SCAN", "starting_structure": "a calculated one from the Alexandria database"}, "ground_state": {"method": "r²SCAN", "program": "our DFT code", "energy_above_hull_meV_per_atom": 59, "magnetic_order": "antiferromagnetic"}, "run_times": {"this_property": ["Our DFT code, r²SCAN single point with Bader charges (14 atoms, 360 k-points, spin-polarised): 44 s on 16 vCPUs (AMD EPYC)."]}}